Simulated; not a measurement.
{"formula": "NiSi2", "space_group": "Fm-3m", "property": "dilute substitutional solute", "of": {"solute": "B", "on_the_site_of": "Si"}, "method": {"name": "r²SCAN supercell, relaxed in a fixed cell and corrected for its strain", "program": "dft", "known_error": "In pure non-magnetic metals, plain r²SCAN missed 22 measured heats of solution by 0.13 eV on average and up to 0.5, 32 changes of volume by 0.6 Å³ and up to 3.8, with transition metals' the worst, and 18 bindings with a vacancy by 0.07 eV and up to 0.2, and all three heats at saturation were 0.3 to 0.7 eV too high; no compound was checked."}, "notes": ["One atom of B took the place of one of Si in a supercell of 48 atoms that repeats every 9.3 Å, and the atoms were relaxed in the fixed cell.", "No site between the atoms was calculated, and B usually prefers one in a metal. Each relaxation kept its starting symmetry, so a lower form with less would have been missed. Zero-point motion and the entropy of vibrations are left out."], "structure": {"cell": {"a": 5.384}, "sites": [["Ni", "4a", 0, 0, 0], ["Si", "8c", 0.25, 0.25, 0.25]], "relaxed_in": "r²SCAN", "starting_structure": "a measured one from the Crystallography Open Database"}, "values": {"replaces": "Si", "heat_of_solution_from_its_element_eV": 1.31, "chemical_potential_of_the_replaced_atom_for_that_heat_from_its_element_eV": -0.1, "heat_of_solution_at_saturation_eV": 1.33, "change_of_volume_Å3_per_solute_atom": -8.5, "strongest_binding_with_a_neighbouring_vacancy_that_is_not_rare_at_that_chemical_potential_eV": -0.33, "that_vacancy_is_of": "Si"}, "ground_state": {"method": "r²SCAN", "program": "dft", "energy_above_hull_meV_per_atom": 0, "magnetic_order": "none"}, "notes_on_the_results": {"notes": ["Its heat of solution on Si is 1.31 eV, counted from α-rhombohedral B (space group R-3m). That is for the growth of the host that favours the solute most, with a chemical potential, counted from the element at 0 K, of −0.10 eV for Si, in equilibrium with solid NiSi from the Materials Project. At saturation the heat on Si is 1.33 eV, with chemical potentials, counted from the elements at 0 K, of −0.02 eV for B and −0.10 eV for Si, in equilibrium with solid SiB₃ from the Materials Project and solid NiSi from the Materials Project. The higher that is, the less dissolves there. The other elements' sites weren't calculated, and may be cheaper.", "Relaxing moves the nearest atoms: 4 Ni by 0.05 Å inwards on average; 6 Si by 0.05 Å inwards on average. By the cell's stress and the host's bulk modulus, each atom of B would shrink the crystal by 8.5 Å³, or 66% of a mean atom's volume. For the fixed cell's strain, 0.04 eV has been taken off its energy there. For so large a misfit, larger cells changed the heats by up to 0.2 eV in our tests. No moment was put on the solute.", "Its binding energy with a vacancy of Si at 2.69 Å is −0.33 eV, so they repel. There the B, which is on Si, moves 0.09 Å away from the empty site. With other neighbours it is 0.14 eV for Ni at 2.33 Å. Each is counted from the solute and the vacancy in cells of their own, with every cell corrected for its strain. A lone vacancy takes 0.14 eV on Si and 1.73 eV on Ni, in the growth for which the heat of solution is given. A kind that takes over 0.3 eV more than the cheapest is rare, and its binding doesn't count."]}, "run_times": {"this_property": ["Choice of a supercell: 4 s on 16 vCPUs (AMD EPYC).", "r²SCAN single point, 3 runs (3 atoms, 5,488 k-points): 6 to 7 s each on 4 vCPUs, summing to 19 s.", "r²SCAN single point, 10 runs: from 15 s (47 atoms, 3×3×3 k-mesh, spin-polarised) to 2.1 min (47 atoms, 7×7×7 k-mesh) on 16 vCPUs (AMD EPYC), summing to 7.2 min.", "r²SCAN relaxation in a fixed cell, 10 runs (3×3×3 k-mesh): from 10 s to 31 s (both of those: 47 atoms, 5 steps) on 16 vCPUs (AMD EPYC), summing to 3.4 min.", "Together these used 2.9 vCPU-hours.", "Its runs, timed or not, include those on the perfect crystal, but not any shared ones behind its elements' energies and its competing phases."]}}